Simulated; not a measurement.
{"formula": "SrAl2", "space_group": "Imma", "property": "optical response and colour of a metal", "method": {"name": "r²SCAN", "program": "our DFT code", "known_error": "In our tests on 21 metals, its reflectance near 633 nm missed the measured one by 4 percentage points in the median, but by 19 to 28 in copper, TiN and AuAl₂, and in an earlier test by 38 in VN."}, "notes": ["The spectrum is that of independent particles, without local fields or spin–orbit coupling. The free electrons' damping isn't calculated, but taken as 0.1 eV. The transitions between bands are smeared by 0.1 eV, and their lifetimes, which would smooth peaks and dips, are left out.", "A reflectance is a flat surface's at normal incidence, and the colour is that of its mirror reflection in daylight. They and ε are means over polarisations. The film is free-standing and has that mean ε, and the sunlight is AM1.5G. The sphere is far smaller than the wavelength, and a value for a range is a mean over photon energy.", "The lowest plasmon is taken as the first energy at which ε₁ rises through zero with an ε₂ under 2, or under 5 if that zero is sharp. The strongest peak of energy loss can lie far higher. Over 8 eV ε₁ often grazes zero, so the plasmon can be many eV wide, and another zero could have counted. Its energy hasn't been tested against measurement."], "caution": "The crystal's structure or ground state is in some doubt; see the notes after the results.", "values": {"unscreened_plasma_energy_of_free_electrons_eV": 2.42, "least_unscreened_plasma_energy_over_polarisations_eV": 1.86, "polarisation_of_plasmon_and_onset": "along a", "lowest_plasmon_eV": 12.22, "interband_onset_eV": null, "reflectance_percent": {"450 nm": 59, "550 nm": 62, "633 nm": 57, "650 nm": 56}, "permittivity_at_633_nm": {"ε1": 11, "ε2": 32}, "interband_ε2": {"0.5 eV": 21, "0.75 eV": 20, "1 eV": 28, "1.25 eV": 29, "1.5 eV": 28, "2 eV": 34, "3 eV": 19, "5 eV": 3.3}, "colour_CIELAB": {"L*": 82, "a*": -2, "b*": 1, "C*": 2}, "sunlight_absorbed_by_an_opaque_piece_percent": 43, "daylight_through_a_10_nm_film_percent": 14, "width_of_hyperbolic_range_eV": 0.0, "absorption_of_a_small_sphere_in_water_um2_per_um3": {"400 to 700 nm": 10, "700 to 1350 nm": 3.7}, "mean_interband_ε2_from_800_to_2500_nm": 25}, "structure": {"cell": {"a": 4.798, "b": 7.929, "c": 7.915}, "sites": [["Sr", "4e", 0, 0.25, 0.0507], ["Al", "8h", 0, 0.0694, 0.6603]], "relaxed_in": "r²SCAN", "starting_structure": "a calculated one from the Materials Project"}, "ground_state": {"method": "r²SCAN", "program": "our DFT code", "energy_above_hull_meV_per_atom": 0, "magnetic_order": "none"}, "notes_on_the_results": {"notes": ["The free electrons' plasma energy is 2.42 eV (3.1 along a, 1.9 along b and 2.2 along c). The plasmon is given for light polarised along a, where the crystal conducts best. That polarisation's ε₁ first rises through zero at 0.54 eV, but with an ε₂ of 35 that is too damped to count as a plasmon. The lowest zero that is sharp, or has little loss, is the plasmon at 12.22 eV.", "Up to 8 eV, the mean ε₂ of the transitions between bands has a local peak of 35 at 2.1 eV. For light polarised along a, the ε₂ of the transitions between bands is already over 1 at 0.3 eV, the lowest energy that is looked at, so no onset is given. A clear window, in which it stays under 1 just above the plasmon, is looked for only where the plasmon lies under 5 eV.", "At 633 nm, depending on the polarisation, it reflects 54% along a, 58% along b and 60% along c, a contrast of 6 points.", "The absorption of a small sphere of it in water has no strong, clear peak between 0.5 and 5 eV, but rises to 152 μm² per μm³ by 5 eV. The sphere's plasmon needs ε₁ near −3.5 and a small ε₂.", "From 0.3 eV, the lowest energy that is looked at, to 0.54 eV, ε₁ is negative for one polarisation and positive for another, and that is the widest of several such stretches. But to count as hyperbolic it has to be larger in size than ε₂ in both, and no such range is 0.05 eV wide. Within that stretch it comes nearest at 0.34 eV, where ε is −29 + 54i along a, 8.0 + 14i along b and 5.5 + 44i along c.", "The remaining notes are on the crystal's structure and ground state.", "Only estimates put some other structures of this formula higher, so one may still be lower. They rest partly on a stored DFT result in VASP's r²SCAN, shifted by a fit to the scale of our DFT code's r²SCAN, and partly on a structure that a learned potential relaxed, and DFT didn't."]}, "run_times": {"this_property": ["Our DFT code, r²SCAN single point with independent-particle optics (6 atoms, 384 k-points, 53 empty bands): 6.5 min on 4 vCPUs (AMD EPYC)."]}}